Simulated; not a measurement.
{"formula": "CoFe3Cr2(PO4)6", "space_group": "R3", "property": "Bader charges", "method": {"name": "r²SCAN+U (U = 2.3 eV on Co, 2.5 eV on Fe and 1 eV on Cr), with Bader's analysis of the density", "program": "our DFT code", "known_error": "In our tests on over 100 crystals, our DFT code's and VASP's mean charges of an element differed by 0.01 e in the median, and by about 0.3 e at most, in perchlorates, where our DFT code's match a calculation with all the electrons."}, "notes": ["A Bader charge is not an oxidation state: in a salt it's usually smaller, and in an alloy it also counts how the atoms share the space.", "Our own script averages the atoms' charges, and gives any maximum of the density on a bond between two like atoms of a non-metal or metalloid to those atoms.", "The remaining notes are on the crystal's structure and ground state.", "In our tests on oxides, the gap in r²SCAN with a U missed measured ones by 0.5 eV on average, and was about as often too wide as too narrow.", "r²SCAN+U can choose the wrong magnetic order, or give one to a crystal that really has none."], "structure": {"cell": {"a": 8.548, "c": 19.955}, "sites": [["Co", "3a", 0, 0, 0.0069], ["Fe", "3a", 0, 0, 0.2133], ["Fe", "3a", 0, 0, 0.5068], ["Fe", "3a", 0, 0, 0.7141], ["Cr", "3a", 0, 0, 0.3598], ["Cr", "3a", 0, 0, 0.8615], ["P", "9b", 0.0001, 0.2992, 0.1096], ["P", "9b", 0.0001, 0.7, 0.6106], ["O", "9b", 0.0078, 0.8331, 0.2888], ["O", "9b", 0.0114, 0.8051, 0.673], ["O", "9b", 0.01, 0.1766, 0.7892], ["O", "9b", 0.0156, 0.2069, 0.1716], ["O", "9b", 0.1388, 0.6781, 0.2149], ["O", "9b", 0.1389, 0.4598, 0.7133], ["O", "9b", 0.1659, 0.4913, 0.0975], ["O", "9b", 0.1663, 0.6745, 0.599]], "relaxed_in": "r²SCAN+U (U = 2.3 eV on Co, 2.5 eV on Fe and 1 eV on Cr)", "starting_structure": "a calculated one from the Materials Project"}, "values": {"mean_charges_e": {"Co": 1.86, "Fe": 2.04, "Cr": 2.01, "P": 3.9, "O": -1.48}, "mean_basin_volumes_Å3": {"Co": 7.7, "Fe": 7.5, "Cr": 8.8, "P": 2.8, "O": 14.7}}, "ground_state": {"method": "r²SCAN+U", "program": "our DFT code", "energy_above_hull_meV_per_atom": 53, "magnetic_order": "ferrimagnetic", "kind_of_order_is_decided_in_this_method": false}, "run_times": {"this_property": ["Our DFT code, r²SCAN+U single point with Bader charges (36 atoms, 128 k-points, spin-polarised): 95 s on 16 vCPUs (AMD EPYC)."]}}